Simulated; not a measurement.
{"formula": "Y4RuRh", "space_group": "I4_1/amd", "property": "relaxed structure and formation energy", "method": {"name": "r²SCAN", "program": "dft", "known_error": "On alloys and other crystals with few anions or none in our tests, it missed measured formation enthalpies by 0.05 eV per atom and volumes by 1.5% on average. Its competing phases and elements may have used any of our builds. Put on one zero, their energies agreed within 0.13 meV per atom in nine of ten, but about one magnetic run in fifty ended in another state."}, "notes": ["A learned potential took the relaxation's first steps, and DFT finished it. No distortion of lower symmetry was looked for, except any that an order of spins or orbitals brings, so the crystal may be unstable against one.", "The hull is built from a list of measured and predicted phases of these elements, in the same method. Most of those were relaxed by a learned potential and then loosely by DFT, which in a few left the potential's cell as it was.", "In our tests the cohesive energies of 22 transition metals missed by 0.4 eV per atom on average, and a compound carries its elements' errors in proportion.", "The states at the Fermi level are averaged over about 0.1 eV.", "The formation energy is relative to hcp Y (ferromagnetic in r²SCAN, unlike the real metal; the moments lower that metal by about 40 meV per Y atom), hcp Ru and fcc Rh.", "Our list of phases has no other structure of this formula, so none was compared."], "structure": {"origin_choice": 2, "cell": {"a": 6.767, "c": 13.531}, "sites": [["Y", "16f", 0.247, 0, 0], ["Ru", "4a", 0, 0.75, 0.125], ["Rh", "4b", 0, 0.25, 0.375]], "relaxed_in": "r²SCAN", "before_relaxation": {"source": "a calculated one from the Alexandria database", "space_group": "I4_1/amd", "origin_choice": 2, "cell": {"a": 6.804, "c": 13.577}, "sites": [["Y", "16f", 0.2471, 0, 0], ["Ru", "4a", 0, 0.75, 0.125], ["Rh", "4b", 0, 0.25, 0.375]]}}, "values": {"formation_energy_eV_per_atom": -0.415, "energy_above_hull_meV_per_atom": 93, "cohesive_energy_eV_per_atom": 5.12, "band_gap_eV": 0.0, "states_at_fermi_level_per_eV_per_atom": 0.59, "unenhanced_sommerfeld_coefficient_mJ_per_K2_per_mol_of_atoms": 1.4, "density_g_per_cm3": 6.0, "volume_Å3_per_atom": 25.82, "magnetic_order": "none", "dimensions_of_bonding": 3, "is_polar": false, "nearest_neighbours_Å": {"Y–Ru": 2.92, "Y–Rh": 2.94}, "neighbours": {"Y": "2 Ru at 2.92 Å, 2 Rh at 2.94 Å and 6 Y (1 at 3.34, 4 at 3.38 and 1 at 3.42 Å)", "Ru": "8 Y at 2.92 Å [cube]", "Rh": "8 Y at 2.94 Å [cube]"}, "lowest_mixture_of_other_formulas": [{"formula": "Y7Ru3", "space_group": "Pnma", "share_of_atoms": 0.556, "formation_energy_eV_per_atom": -0.326, "structure_is_by_analogy": true}, {"formula": "Y5Rh3", "space_group": "P4/ncc", "share_of_atoms": 0.444, "formation_energy_eV_per_atom": -0.737, "structure_is_by_analogy": true}], "energy_above_that_mixture_meV_per_atom": 93}, "notes_on_the_results": {"notes": ["No lower state came from starting with parallel spins."]}, "run_times": {"relaxation_and_ground_state": ["The learned potential PET-MAD, first guess at the structure, which DFT may not use (12 atoms): 13 s on 4 vCPUs (AMD EPYC).", "r²SCAN single point, 5 runs (12 atoms): from 11 s (147 k-points, light settings) to 21 s (288 k-points) on 4 vCPUs (Intel Xeon), summing to 85 s.", "r²SCAN relaxation, 2 runs (12 atoms): 14 s (147 k-points, 6 steps) and 20 s (288 k-points, 4 steps) on 16 vCPUs (Intel Xeon).", "r²SCAN single point with band energies (12 atoms, 147 k-points, bands at 90 k-points): 14 s on 16 vCPUs (AMD EPYC).", "Together these used 19 vCPU-minutes."]}}